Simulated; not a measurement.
{"material": "amorphous SiO₂/largely crystalline HfO₂ with an oxide layer of 50% Ga and 50% Li", "family": "dipole layers between amorphous silica and largely crystalline hafnia", "design": {"dopant": "Li", "codopant": "Ga", "share": 50}, "added_cations_1e14_per_cm2": {"Ga": 3.63, "Li": 3.63}, "method": "Learned potentials made this structure. NEP89 quenched the two films, and PET-MAD relaxed them, and then, with every mass set to 25 u, melted the middle of the stack at 5000 K, held it at 3200 K for 4.5 ps, cooled it to 1400 K in 9 ps and then to 100 K, and relaxed it. r²SCAN at 500 eV (PAW, Γ point, dipole correction) then relaxed it for up to 12 steps, towards 0.12 eV/Å. Atoms tagged 0 stayed where the potentials put them, and those tagged 2 moved as one body. The undoped stacks' and crystalline oxides' values were calculated beforehand in the DFT code, with the same PAW files. A threshold shift is the vacuum step of a blank, which is the same stack with a layer of HfO₂, less this stack's.", "check_against_measurements": "This method missed its check: for six elements, differences between mean shifts were 0.32 V off, where 0.25 was allowed and predicting no change gives 0.44. That supports a large change's direction, and not its size. The other quantities are unchecked. No measured shift was compared for Ga. No measured shift was compared for Li.", "limits": "There is no silicon channel, gate metal or fixed charge, and the layer was put at the interface by hand. The potentials have no explicit long-range electrostatics. PET-MAD's energies favour large dipoles more than r²SCAN's do, so it probably exaggerates differences between layers. The slab's free faces can set its gap. The melt's height is fixed by an assumed volume for each oxide, which the added thickness mostly repeats.", "note": "This is one small glass. Its step scatters from glass to glass by 0.6 to 1.2 V, depending on the layer, so only the mean of many is a prediction. A state's shares are as the DFT code divides it among the atoms, and another division would give other shares.", "zero_of_the_shifts": "The blank only adds HfO₂ to HfO₂, which should shift nothing, yet its vacuum step lies 0.26 ± 0.05 V from that of the stack with no layer, for an unknown cause. So the zero of these shifts is unsure by about that much, and those from the blank were mostly more negative than the measured ones.", "threshold_shift_of_all_cells_V": {"mean": -0.603, "standard_error": 0.082, "cells": 127, "mean_from_the_stack_with_no_layer": -0.336}, "r2SCAN": {"vacuum_step_hafnia_less_silica_eV": -1.119, "slab_gap_eV": 4.34, "highest_filled_state_shares": {"O": 0.96, "Si": 0.0, "Hf": 0.04, "Li": 0.0, "Ga": 0.0}, "lowest_empty_state_shares": {"O": 0.41, "Si": 0.0, "Hf": 0.58, "Li": 0.0, "Ga": 0.01}, "threshold_shift_V": -0.171, "largest_force_left_eV_per_angstrom": 0.089, "dopants": {"Ga": {"effective_coordination_number": 4.35, "oxygen_bond_angstrom": 1.882, "share_of_its_oxygens_on_Si": 0.4, "share_of_its_oxygens_on_Hf": 0.6}, "Li": {"effective_coordination_number": 2.66, "oxygen_bond_angstrom": 1.93, "share_of_its_oxygens_on_Si": 0.27, "share_of_its_oxygens_on_Hf": 0.64}}, "Si_O_Si_bridges": 45, "oxygens_on_one_Si": 6, "O_O_bonds": 0}, "structure_from_the_learned_potentials": {"cell_angstrom": [10.5, 10.5, 28.0], "elements": "O Si O Si O O O Si Si Si Si O O O O O O O Si O O O O O O O O Si Si O O O Si Si Si Si O O O O O Si O Si Si O O Si O O O Si Si Si O O Si O O O O O O O O O O Si Si O O Si O O O Hf Hf O O O O Hf Hf O O Hf O O O Hf Hf O Hf O O O O O O Hf Hf Hf O Hf Hf O O O O O O O O O Hf Hf Hf O O O O Hf Hf O O O Hf O O Hf O Hf Hf O Hf O O O O Hf O O O O Li Li O O Ga Li Li O O O O O O Ga Ga Ga", "tags": "0001110010001000011100110010001011000011000011100001111111001111101111101221112211222212211111211122221112111111111222212222221111212121221222221111111111111111", "positions_angstrom": [[5.39, 8.342, 5.72], [2.246, 3.444, 5.803], [2.34, 6.485, 7.787], [2.705, 9.226, 11.118], [10.272, 5.081, 11.395], [6.458, 9.634, 12.449], [1.194, 2.421, 5.086], [0.856, 8.887, 6.302], [7.295, 4.069, 9.843], [4.861, 2.137, 6.418], [2.404, 6.354, 6.158], [0.125, 1.775, 7.411], [9.837, 9.326, 10.068], [1.341, 10.381, 5.864], [5.27, 7.155, 8.035], [6.27, 3.005, 6.43], [5.158, 4.375, 8.278], [3.779, 2.769, 10.33], [2.72, 1.573, 10.687], [5.985, 7.073, 12.519], [3.773, 2.955, 5.511], [7.704, 4.504, 8.314], [9.858, 7.787, 12.175], [4.336, 5.252, 11.787], [3.962, 6.274, 5.79], [1.108, 8.76, 7.899], [2.45, 8.059, 10.022], [6.443, 4.4, 7.283], [5.823, 9.786, 6.333], [7.312, 9.922, 5.744], [7.584, 0.124, 10.305], [1.628, 7.661, 5.563], [5.899, 5.531, 11.968], [7.766, 3.181, 12.44], [0.986, 2.712, 8.391], [5.941, 8.342, 8.891], [6.418, 5.698, 6.29], [5.719, 9.681, 7.962], [3.2, 0.049, 10.322], [4.988, 8.105, 16.89], [4.353, 1.982, 7.969], [0.433, 1.247, 5.907], [5.031, 0.62, 5.86], [8.786, 10.09, 6.297], [10.158, 9.27, 11.666], [5.306, 8.414, 10.34], [3.843, 8.89, 12.279], [1.553, 7.498, 8.801], [9.752, 8.802, 6.034], [9.444, 0.815, 5.445], [1.853, 4.984, 5.468], [2.721, 5.397, 11.848], [0.589, 5.126, 10.013], [5.405, 8.505, 11.954], [1.269, 9.555, 11.902], [0.85, 2.927, 14.326], [7.577, 0.204, 11.935], [6.259, 2.813, 9.81], [0.121, 3.906, 9.038], [8.699, 10.322, 7.912], [7.574, 8.254, 9.116], [6.719, 5.462, 10.536], [8.546, 3.601, 16.221], [0.27, 6.608, 9.344], [1.488, 1.851, 9.66], [2.088, 3.343, 7.402], [2.19, 5.187, 10.299], [8.434, 9.642, 9.325], [4.803, 3.003, 9.124], [8.33, 3.478, 10.93], [7.17, 1.665, 12.499], [5.295, 6.881, 6.433], [6.101, 5.457, 16.483], [7.762, 0.52, 22.91], [7.434, 9.27, 21.097], [6.895, 7.419, 16.911], [9.72, 2.369, 15.281], [2.964, 8.46, 18.567], [10.203, 0.525, 22.859], [4.905, 9.277, 20.901], [6.107, 3.797, 19.264], [4.519, 4.155, 16.17], [1.072, 4.02, 21.386], [2.511, 4.019, 22.912], [4.952, 7.525, 22.859], [8.908, 5.771, 22.486], [1.19, 9.903, 16.835], [7.762, 4.02, 22.914], [2.185, 2.27, 21.098], [10.157, 2.302, 18.837], [7.99, 9.754, 18.758], [2.081, 4.138, 12.626], [9.697, 9.136, 15.888], [5.866, 2.785, 16.996], [2.512, 0.52, 22.912], [9.327, 0.476, 15.302], [0.312, 5.424, 17.076], [3.29, 2.943, 17.586], [7.434, 2.272, 21.098], [3.656, 5.77, 22.487], [3.657, 9.269, 22.486], [6.322, 4.022, 21.387], [0.608, 8.579, 14.592], [9.967, 5.746, 18.799], [2.302, 1.091, 16.829], [2.184, 9.27, 21.097], [8.733, 1.054, 18.503], [1.05, 0.657, 19.255], [8.93, 3.906, 18.95], [0.995, 4.068, 19.217], [3.939, 0.468, 17.911], [8.143, 6.133, 17.982], [10.39, 5.664, 14.149], [6.538, 8.072, 19.048], [7.337, 4.215, 17.666], [1.071, 0.521, 21.386], [8.908, 2.271, 22.487], [10.203, 4.026, 22.856], [10.157, 2.278, 20.902], [9.663, 8.851, 17.984], [7.763, 7.52, 22.911], [1.072, 7.521, 21.384], [8.907, 9.27, 22.486], [2.512, 7.519, 22.91], [10.156, 9.28, 20.9], [10.155, 5.779, 20.9], [4.773, 9.183, 18.55], [2.65, 1.03, 14.973], [0.651, 2.423, 16.988], [1.097, 9.18, 18.707], [2.184, 5.769, 21.097], [5.01, 2.137, 18.692], [6.321, 7.521, 21.386], [7.348, 9.469, 16.987], [6.321, 0.52, 21.385], [6.147, 0.436, 19.237], [7.434, 5.77, 21.1], [10.203, 7.526, 22.856], [0.732, 7.3, 19.328], [3.657, 2.27, 22.488], [4.907, 2.276, 20.903], [4.952, 4.025, 22.858], [4.953, 0.522, 22.858], [4.905, 5.779, 20.902], [3.313, 7.207, 17.084], [1.896, 10.01, 13.944], [9.048, 3.206, 13.418], [2.461, 1.517, 12.254], [1.763, 4.342, 17.495], [9.076, 6.57, 11.042], [9.485, 5.789, 15.697], [2.172, 6.741, 12.541], [3.091, 5.39, 16.783], [4.02, 3.467, 14.489], [8.457, 7.567, 15.618], [9.118, 10.325, 12.379], [6.666, 4.353, 12.826], [0.224, 4.265, 13.067], [2.614, 2.567, 13.742], [0.6, 7.149, 13.446]]}, "structure_after_r2SCAN": {"cell_angstrom": [10.5, 10.5, 28.0], "elements": "O Si O Si O O O Si Si Si Si O O O O O O O Si O O O O O O O O Si Si O O O Si Si Si Si O O O O O Si O Si Si O O Si O O O Si Si Si O O Si O O O O O O O O O O Si Si O O Si O O O Hf Hf O O O O Hf Hf O O Hf O O O Hf Hf O Hf O O O O O O Hf Hf Hf O Hf Hf O O O O O O O O O Hf Hf Hf O O O O Hf Hf O O O Hf O O Hf O Hf Hf O Hf O O O O Hf O O O O Li Li O O Ga Li Li O O O O O O Ga Ga Ga", "tags": "0001110010001000011100110010001011000011000011100001111111001111101111101221112211222212211111211122221112111111111222212222221111212121221222221111111111111111", "positions_angstrom": [[5.39, 8.342, 5.72], [2.246, 3.444, 5.803], [2.34, 6.485, 7.787], [2.698, 9.23, 11.13], [10.274, 5.067, 11.418], [6.462, 9.634, 12.443], [1.194, 2.421, 5.086], [0.856, 8.887, 6.302], [7.286, 4.06, 9.842], [4.861, 2.137, 6.418], [2.404, 6.354, 6.158], [0.125, 1.775, 7.411], [9.829, 9.316, 10.08], [1.341, 10.381, 5.864], [5.27, 7.155, 8.035], [6.27, 3.005, 6.43], [5.158, 4.375, 8.278], [3.799, 2.765, 10.338], [2.726, 1.584, 10.705], [5.982, 7.072, 12.506], [3.773, 2.955, 5.511], [7.704, 4.504, 8.314], [9.846, 7.804, 12.211], [4.312, 5.254, 11.842], [3.962, 6.274, 5.79], [1.108, 8.76, 7.899], [2.44, 8.07, 10.024], [6.443, 4.4, 7.283], [5.823, 9.786, 6.333], [7.312, 9.922, 5.744], [7.582, 0.134, 10.299], [1.628, 7.661, 5.563], [5.879, 5.525, 11.97], [7.758, 3.185, 12.456], [0.986, 2.712, 8.391], [5.941, 8.342, 8.891], [6.418, 5.698, 6.29], [5.719, 9.681, 7.962], [3.196, 0.057, 10.34], [5.014, 8.05, 16.981], [4.353, 1.982, 7.969], [0.433, 1.247, 5.907], [5.031, 0.62, 5.86], [8.786, 10.09, 6.297], [10.152, 9.279, 11.679], [5.303, 8.416, 10.337], [3.844, 8.884, 12.276], [1.553, 7.498, 8.801], [9.752, 8.802, 6.034], [9.444, 0.815, 5.445], [1.853, 4.984, 5.468], [2.698, 5.391, 11.899], [0.595, 5.109, 10.037], [5.406, 8.506, 11.949], [1.262, 9.563, 11.912], [0.825, 2.897, 14.376], [7.572, 0.214, 11.927], [6.276, 2.784, 9.776], [0.121, 3.906, 9.038], [8.699, 10.322, 7.912], [7.572, 8.258, 9.116], [6.662, 5.434, 10.524], [8.525, 3.506, 16.311], [0.286, 6.596, 9.364], [1.501, 1.867, 9.668], [2.088, 3.343, 7.402], [2.19, 5.158, 10.344], [8.433, 9.644, 9.328], [4.81, 2.996, 9.123], [8.318, 3.491, 10.945], [7.153, 1.671, 12.488], [5.295, 6.881, 6.433], [6.113, 5.383, 16.59], [7.741, 0.426, 23.02], [7.412, 9.176, 21.206], [6.915, 7.333, 17.03], [9.711, 2.315, 15.346], [2.975, 8.367, 18.666], [10.181, 0.431, 22.969], [4.884, 9.182, 21.01], [6.103, 3.693, 19.372], [4.532, 4.088, 16.278], [1.05, 3.926, 21.495], [2.49, 3.924, 23.022], [4.931, 7.43, 22.968], [8.886, 5.676, 22.595], [1.208, 9.802, 16.933], [7.74, 3.926, 23.024], [2.163, 2.176, 21.207], [10.156, 2.2, 18.935], [7.99, 9.666, 18.883], [2.07, 4.138, 12.696], [9.693, 9.086, 16.003], [5.844, 2.707, 17.11], [2.491, 0.425, 23.021], [9.336, 0.424, 15.39], [0.339, 5.306, 17.184], [3.255, 2.861, 17.678], [7.413, 2.177, 21.208], [3.635, 5.675, 22.596], [3.636, 9.174, 22.595], [6.3, 3.927, 21.496], [0.576, 8.563, 14.649], [9.98, 5.648, 18.901], [2.284, 1.006, 16.89], [2.163, 9.176, 21.207], [8.711, 0.976, 18.653], [1.038, 0.568, 19.364], [8.935, 3.811, 19.04], [0.997, 3.967, 19.33], [3.922, 0.389, 17.982], [8.157, 6.043, 18.103], [10.374, 5.654, 14.189], [6.534, 7.988, 19.14], [7.339, 4.124, 17.778], [1.049, 0.426, 21.496], [8.886, 2.176, 22.597], [10.181, 3.931, 22.965], [10.135, 2.183, 21.011], [9.676, 8.795, 18.098], [7.741, 7.426, 23.021], [1.05, 7.426, 21.493], [8.886, 9.176, 22.596], [2.49, 7.424, 23.019], [10.134, 9.185, 21.009], [10.134, 5.685, 21.01], [4.77, 9.114, 18.635], [2.599, 0.981, 15.026], [0.612, 2.291, 17.06], [1.108, 9.094, 18.814], [2.163, 5.674, 21.207], [4.988, 2.047, 18.797], [6.3, 7.426, 21.495], [7.386, 9.398, 17.104], [6.3, 0.425, 21.495], [6.122, 0.35, 19.336], [7.413, 5.675, 21.209], [10.182, 7.431, 22.966], [0.719, 7.216, 19.431], [3.636, 2.175, 22.597], [4.885, 2.182, 21.013], [4.93, 3.93, 22.968], [4.931, 0.427, 22.967], [4.884, 5.684, 21.011], [3.352, 7.15, 17.173], [1.831, 9.986, 14.004], [9.02, 3.199, 13.459], [2.47, 1.534, 12.275], [1.813, 4.274, 17.642], [9.152, 6.583, 11.047], [9.514, 5.734, 15.779], [2.142, 6.746, 12.568], [3.14, 5.327, 16.945], [3.975, 3.432, 14.6], [8.493, 7.493, 15.754], [9.116, 10.35, 12.373], [6.653, 4.356, 12.833], [0.205, 4.244, 13.12], [2.589, 2.541, 13.801], [0.575, 7.145, 13.489]]}, "run_times": ["melt and quench of 2 cells with the learned potential PET-MAD, 64 runs (160 atoms): 3,092 to 6,317 s each on 4 vCPUs (AMD EPYC, Intel Xeon).", "r²SCAN relaxation, 128 runs (160 atoms): 94 to 675 s each on 16 vCPUs (AMD EPYC, Intel Xeon).", "HSE06 single point, 4 runs (160 atoms): 408 to 799 s each on 16 vCPUs (AMD EPYC, Intel Xeon)."]}